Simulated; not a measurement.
{"formula": "Y5Ta2O12", "space_group": "C2/m", "property": "magnetic ground state among collinear orders", "method": {"name": "r²SCAN", "program": "dft", "known_error": "On oxides and halides that come out as metals without a U in our tests, it told rightly whether a magnet has a net moment or is an antiferromagnet in 25 of 44, and gave moments to 32 of 38 that have no magnetic order. Its competing phases and elements may have used one too. Put on one zero, their energies agreed within 0.13 meV per atom in nine of ten, but about one magnetic run in fifty ended in another state."}, "notes": ["The values leave out spin–orbit coupling."], "values": {"magnetic_order": "none", "kind_of_order_is_decided_in_this_method": true, "net_moment_μB_per_formula_unit": 0.0}, "structure": {"cell": {"a": 12.371, "b": 5.854, "c": 7.373, "beta": 107.43}, "sites": [["Y", "2a", 0, 0, 0], ["Y", "4i", 0.3014, 0, 0.1366], ["Y", "4i", 0.3082, 0, 0.6746], ["Ta", "4h", 0, 0.2424, 0.5], ["O", "4i", 0.0008, 0, 0.3068], ["O", "4i", 0.499, 0, 0.6946], ["O", "8j", 0.1542, 0.2504, 0.0741], ["O", "8j", 0.1649, 0.2656, 0.5845]], "relaxed_in": "r²SCAN", "starting_structure": "a calculated one from the Alexandria database"}, "ground_state": {"method": "r²SCAN", "program": "dft", "energy_above_hull_meV_per_atom": 37}, "notes_on_the_results": {"notes": ["No lower state came from starting with parallel or opposed spins. The first, coarse run had moments, which died in the relaxation."]}}